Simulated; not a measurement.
{"formula": "Tl3BiTe", "space_group": "P2_1/m", "property": "orbital make-up of the electronic states", "method": {"name": "r²SCAN+rVV10, with Löwdin's projections of the states", "program": "our DFT code", "known_error": "In our tests on 61 crystals, our DFT code and VASP agreed within 0.05 eV on a centre and 1 point on a share nine times in ten, but another choice of orbitals often changes a share by 10 to 60% of itself, and typically moves a centre by 0.1 eV, or by 0.3 for an early metal's d and 0.7 for a metal's p."}, "notes": ["Our DFT code projects the states on free atoms' orbitals, made orthogonal by Löwdin's method, and our own script averages over energy, so counts and shares are approximate.", "A shell's centre is the mean energy of the middle 80% of its filled states, over all its element's atoms, and its marks are the means around their 10% and 90% points. Its count includes its share of the bonds, so a formally empty shell has one too.", "Energies are from the Fermi level, and states are counted down to −17 eV. A shell may have gaps between its marks, so its centre is a mean and needn't be a level. Weight in a distant band can pull a mark far out, and the centre too.", "Densities of states are of both spins, and are converged to about 5%, except beside narrow peaks and in dips. Those at the Fermi level are averaged over about 0.1 eV, so beside a steep edge they take in its tail.", "The rest of the states lies in shells that aren't named, such as most elements' outer s, or in no orbital, as between the atoms.", "These states are calculated without spin–orbit coupling, which would split Bi 6p, Te 5p and Tl 6p."], "structure": {"cell": {"a": 7.176, "b": 4.598, "c": 10.287, "beta": 93.34}, "sites": [["Tl", "2e", -0.0054, 0.25, 0.1416], ["Tl", "2e", 0.2372, 0.25, 0.5619], ["Tl", "2e", 0.4919, 0.25, 0.2712], ["Bi", "2e", 0.3644, 0.25, 0.9596], ["Te", "2e", 0.8308, 0.25, 0.6686]], "relaxed_in": "r²SCAN+rVV10", "starting_structure": "a calculated one from the Alexandria database"}, "values": {"filled_shells": {"Tl 6s": {"electrons_per_atom": 1.7, "centre_eV": -5.93, "lower_mark_eV": -7.9, "upper_mark_eV": -1.9}, "Tl 6p": {"electrons_per_atom": 1.3, "centre_eV": null, "lower_mark_eV": null, "upper_mark_eV": -1.3}, "Bi 6s": {"electrons_per_atom": 1.8, "centre_eV": -11.05, "lower_mark_eV": -12.9, "upper_mark_eV": -7.1}, "Bi 6p": {"electrons_per_atom": 3.1, "centre_eV": -2.71, "lower_mark_eV": -7.3, "upper_mark_eV": -1.0}, "Te 5s": {"electrons_per_atom": 1.7, "centre_eV": -11.37, "lower_mark_eV": -12.7, "upper_mark_eV": -7.9}, "Te 5p": {"electrons_per_atom": 4.3, "centre_eV": -2.72, "lower_mark_eV": -6.2, "upper_mark_eV": -1.3}}, "states_at_the_fermi_level_per_eV_per_atom": 0.061, "mean_states_per_eV_per_atom_in_ranges_from_the_fermi_level": {"−1.5 to 0 eV": 0.3, "−0.3 to 0 eV": 0.054, "0 to 0.3 eV": 0.31, "0 to 1.5 eV": 0.52}, "shares_at_the_fermi_level_percent": {"Tl 6p": 51, "Bi 6p": 22, "Tl 6s": 8, "Te 5p": 7, "Bi 6s": 5, "Te 5s": 4, "the rest": 3}, "states_at_the_fermi_level_per_eV_per_atom_of_its_element": {"Tl 6s": 0.008, "Tl 6p": 0.051, "Bi 6s": 0.015, "Bi 6p": 0.068, "Te 5s": 0.011, "Te 5p": 0.023}}, "ground_state": {"method": "r²SCAN+rVV10", "program": "our DFT code", "energy_above_hull_meV_per_atom": 33, "magnetic_order": "none"}, "notes_on_the_results": {"notes": ["Part of Tl 6p lies far down, among the s bands, which pull its lower mark down to −11.4 eV, and can pull its centre too, which comes out at −4.19 eV, so neither is given as a value.", "Within 1.5 eV of the Fermi level the density of states, per eV and atom and averaged over about 0.1 eV, is highest (0.73) at −1.25 eV. Within 1.5 eV of the Fermi level it is lowest (0.034) at −0.05 eV.", "The remaining notes are on the crystal's structure and ground state.", "Spin–orbit coupling takes the ground state's density of states at the Fermi level from 0.06 to 0.11 per eV per atom."]}, "run_times": {"this_property": ["Our DFT code, r²SCAN+rVV10 single point with density of states (10 atoms, 160 k-points, 882-point k-mesh for the density of states): 90 s on 16 vCPUs (Intel Xeon)."]}}